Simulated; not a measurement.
{"formula": "MgSnTeO6", "space_group": "P321", "property": "Seebeck coefficient against doping and temperature", "of": {"carriers": "electrons"}, "method": {"name": "Boltzmann equation at a constant relaxation time, on HSE06's bands with spin–orbit coupling, as our own script fitted them to its levels and r²SCAN's", "program": "The DFT code and BoltzTraP2 26.3.1", "known_error": "In our only tests with gaps over 1 eV in r²SCAN, on three oxides and TiCoSb, whose gaps reach 2.2 eV, it fell short of all 14 measured coefficients, typically by a third."}, "notes": ["BoltzTraP2 interpolated the bands from 51 k-points that symmetry leaves distinct, and misses further points near the edges by about 3 meV.", "Each mass is that of one parabolic band with as many electrons and the same conductivity or Seebeck coefficient.", "The values without an axis are for grains of all orientations side by side.", "While one sign of carrier conducts, the coefficient depends on how the relaxation time changes with energy, and not on its length. The second set of values has scattering in proportion to the density of states, which in doped crystals missed measurements by more, nearly always falling short, and sometimes had the wrong sign.", "The highest power factor is sought among the dopings of 10¹⁷ to 10²¹ per cm³ that give the coefficient the carriers' own sign, and leave the Fermi level within 0.5 eV of the gap.", "Doping only moves the Fermi level in the static crystal's bands, which is crude at 10²¹ per cm³. Phonon drag and polarons are left out, and whether the crystal can be so doped or so heated isn't calculated.", "The remaining notes are on the crystal's structure and ground state.", "The gap in r²SCAN is typically 20 to 30% too narrow, by our tests."], "caution": "Some of these results are doubtful; see the notes after them.", "values": {"net_doping_per_cm3": [1e+18, 1e+19, 1e+20, 1e+21], "seebeck_coefficient_microvolt_per_K": {"300 K": [-354, -169, -48, null], "600 K": [-444, -251, -92, null], "900 K": [-498, -303, -129, null]}, "seebeck_coefficient_with_scattering_by_density_of_states_microvolt_per_K": {"300 K": [-304, -129, -27, null], "600 K": [-394, -203, -57, null], "900 K": [-446, -252, -86, null]}, "seebeck_coefficient_by_axis_microvolt_per_K": {"a": {"300 K": [-354, -169, -48, null], "600 K": [-444, -251, -92, null], "900 K": [-498, -303, -130, null]}, "c": {"300 K": [-354, -169, -48, null], "600 K": [-444, -251, -92, null], "900 K": [-498, -302, -128, null]}}, "conductivity_over_relaxation_time_1e18_per_ohm_m_s": {"300 K": [0.082, 0.81, 7.4, null], "600 K": [0.079, 0.78, 7.3, null], "900 K": [0.076, 0.76, 7.1, null]}, "conductivity_over_relaxation_time_by_axis_1e18_per_ohm_m_s": {"a": {"300 K": [0.087, 0.86, 7.9, null], "600 K": [0.084, 0.83, 7.8, null], "900 K": [0.081, 0.8, 7.6, null]}, "c": {"300 K": [0.072, 0.71, 6.5, null], "600 K": [0.069, 0.68, 6.4, null], "900 K": [0.066, 0.66, 6.2, null]}}, "fermi_level_above_the_conduction_band_bottom_eV": {"300 K": [-0.04, 0.04, 0.22, null], "600 K": [-0.14, -0.01, 0.21, null], "900 K": [-0.25, -0.07, 0.19, null]}, "conductivity_mass_in_electron_masses": {"300 K": [0.34, 0.35, 0.38, null], "600 K": [0.36, 0.36, 0.39, null], "900 K": [0.37, 0.37, 0.39, null]}, "seebeck_mass_in_electron_masses": {"300 K": [0.34, 0.34, 0.35, null], "600 K": [0.34, 0.34, 0.35, null], "900 K": [0.35, 0.35, 0.36, null]}, "highest_power_factor_over_relaxation_time_1e10_W_per_m_K2_s": {"300 K": 2.4, "600 K": 6.6, "900 K": 12}, "doping_at_that_power_factor_per_cm3": {"300 K": 2e+19, "600 K": 5e+19, "900 K": 1e+20}, "seebeck_coefficient_at_that_power_factor_microvolt_per_K": {"300 K": -129, "600 K": -134, "900 K": -132}, "gap_of_these_bands_eV": 4.07}, "structure": {"cell": {"a": 8.748, "c": 4.696}, "sites": [["Mg", "3e", 0.3669, 0, 0], ["Sn", "3f", 0.6979, 0, 0.5], ["Te", "1a", 0, 0, 0], ["Te", "2d", "1/3", "2/3", 0.4879], ["O", "6g", 0.0937, 0.2105, 0.2246], ["O", "6g", 0.1227, 0.5845, 0.2639], ["O", "6g", 0.2211, 0.454, 0.7173]], "relaxed_in": "r²SCAN", "starting_structure": "a guess, made by putting other elements into another crystal's structure, and relaxing or resizing it with learned potentials"}, "ground_state": {"method": "r²SCAN", "program": "dft", "energy_above_hull_meV_per_atom": 0, "magnetic_order": "none"}, "notes_on_the_results": {"notes": ["The bands are r²SCAN's, corrected by a fit to HSE06's own levels at 36 k-points. Near the edges the fit misses a point that is left out of it by about 4 meV, on average.", "The bands have a gap of 4.07 eV, against a gap of 2.94 eV in r²SCAN with spin–orbit coupling.", "Within 0.3 eV of their bottom, the conduction bands have minima at Γ (one valley).", "A null Seebeck coefficient at one doping is where the Fermi level would lie over 0.5 eV beyond the gap, which wasn't calculated."]}, "run_times": {"this_property": ["r²SCAN+SOC single point with band energies, 5 runs (27 atoms, 36 k-points): from 14 s (bands at 8 k-points) to 2.6 min (bands at 48 k-points) on 16 vCPUs, summing to 5.5 min.", "Gaussian-process model of a hybrid's correction to the bands, 3 runs: 1 to 2 s each on 4 vCPUs (AMD EPYC), summing to 4 s.", "HSE06+SOC single point with band energies, 5 runs (27 atoms, 16 k-points, bands at 6 k-points, light settings): 4.4 to 6.5 min each on 32 vCPUs (Intel Xeon), summing to 28 min.", "BoltzTraP2, band interpolation and Boltzmann transport (27 atoms, 38 bands, 51 irreducible k-points): 8 s on 4 vCPUs (AMD EPYC).", "BoltzTraP2, band interpolation and search for valleys (27 atoms, 38 bands, 51 irreducible k-points): 3 s on 4 vCPUs (AMD EPYC).", "Together these used 17 vCPU-hours."]}}